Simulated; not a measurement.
{"material": "amorphous Ga₀.₇Si₀.₃O₁.₆₅ on GaN", "family": "amorphous insulators on GaN and silicon carbide", "design": {"channel": "GaN", "host": "Ga", "guest": "Si", "share": 0.3, "nitrogen": 0}, "what": "one cell of amorphous Ga₀.₇Si₀.₃O₁.₆₅", "formula": "Ga32O76Si14", "method": "Quenched from the melt with the learned potential PET-MAD, which also gave the vibrations, and relaxed with its cell in r²SCAN (our DFT code). The gap with vibrations is from one snapshot, so its difference from the gap at rest is noisy. A gap is at Γ. It passes over one filled level for every 20 anions, and up to as many empty ones that are spread over fewer than ten atoms. The optical permittivity is from r²SCAN in VASP.", "check_against_measurements": {"summary": "Barriers for holes were compared with 18 photoemission values from three groups, mostly of simple oxides on GaN. A change of insulator within one group's values was 0.63 eV off, against 1.03 eV for predicting no change, but among the metal oxides alone it was hardly better than predicting no change. Barriers for electrons failed the same check (1.6 eV off, no better than no change), and oxynitrides, the interface's own dipole and the other properties are unchecked.", "properties": {"barrier for holes": {"bar": "missed, with an error in a change of 0.63 eV, where 0.5 was allowed and predicting no change gives 1.03", "least_change_taken_as_resolved": "0.65 eV"}}, "failed": {"barrier for electrons": "an error in a change of 1.63 eV, against a bar of 0.50 and 1.60 for predicting no change"}}, "known_limit": "Against 12 measured cases on GaN and SiC, ten of this method's conduction edges were within about 0.8 eV, as often high as low. MgO's was about 3 eV too low, and that of an oxide of Al and Ti 1.5 eV too high. So a change in the barrier for electrons between insulators was no better than predicting none.", "caveats": ["By our own rule, a cell is partly crystallised if its cations' strongest Bragg peak is over half a perfect crystal's. Glassy ones have 0.15 to 0.4 of it, and some lie between.", "The hybrid's gaps of these glasses can miss those of real films by about 2 eV either way. Silica's is 9.9 eV against a measured 8.9 (Afanas'ev and Stesmans, 2000), and MgO's barriers on GaN are 2.3 eV for holes and 0.1 for electrons, against a measured 1.2 and 2.8 (Supardan and colleagues, 2019)."], "quench_ps": 14.1, "partly_crystallised": false, "density_g_cm3": 3.674, "optical_permittivity_zz": 2.68, "gap_ev": {"r2scan": 3.291, "hse06": 4.455, "dielectric_dependent_pbe0": 6.459, "dielectric_dependent_pbe0_with_vibrations": 6.109}, "cations": {"Ga": {"anions_around": 4.312, "median_bond_angstrom": 1.883}, "Si": {"anions_around": 4.0, "median_bond_angstrom": 1.629}}, "largest_force_left_ev_angstrom": 0.033, "structure_from_learned_potential": {"lattice_angstrom": [[12.049, 0.0, 0.0], [0.0, 12.049, 0.0], [0.0, 0.0, 12.049]], "sites_fractional": [["Ga", 0.9895, 0.7254, 0.2986], ["Ga", 0.5559, 0.6164, 0.0798], ["O", 0.7019, 0.8904, 0.4129], ["Ga", 0.9821, 0.1917, 0.6239], ["O", 0.6775, 0.308, 0.9729], ["O", 0.966, 0.3059, 0.7258], ["O", 0.4573, 0.6658, 0.193], ["Si", 0.2677, 0.9529, 0.7929], ["Si", 0.585, 0.9295, 0.3472], ["O", 0.1119, 0.8246, 0.986], ["Ga", 0.4239, 0.6934, 0.6442], ["O", 0.3513, 0.1441, 0.2466], ["Ga", 0.6799, 0.0045, 0.8679], ["O", 0.885, 0.0926, 0.5676], ["O", 0.799, 0.4672, 0.31], ["O", 0.8796, 0.1703, 0.9399], ["Ga", 0.8663, 0.9997, 0.7089], ["Si", 0.3682, 0.8563, 0.4592], ["O", 0.3208, 0.5911, 0.6636], ["Si", 0.8932, 0.4382, 0.2123], ["O", 0.2738, 0.5351, 0.2743], ["O", 0.989, 0.0861, 0.7464], ["O", 0.1399, 0.1773, 0.355], ["O", 0.1156, 0.2524, 0.5847], ["O", 0.9686, 0.7807, 0.8228], ["Si", 0.849, 0.8002, 0.8808], ["O", 0.5988, 0.4723, 0.1415], ["O", 0.6064, 0.9235, 0.6311], ["Ga", 0.7094, 0.8406, 0.5662], ["O", 0.0112, 0.8357, 0.1843], ["O", 0.4657, 0.7558, 0.9967], ["Ga", 0.2675, 0.6912, 0.2795], ["Ga", 0.7256, 0.37, 0.4085], ["O", 0.1849, 0.0116, 0.1399], ["O", 0.9979, 0.5253, 0.2147], ["Ga", 0.5058, 0.6513, 0.3482], ["O", 0.2767, 0.9372, 0.4023], ["O", 0.6473, 0.543, 0.7017], ["Ga", 0.1234, 0.4869, 0.2865], ["Ga", 0.2955, 0.2705, 0.1688], ["O", 0.1219, 0.2758, 0.8665], ["O", 0.3598, 0.8652, 0.8361], ["O", 0.8577, 0.869, 0.6165], ["Ga", 0.2706, 0.0851, 0.3711], ["O", 0.9227, 0.6109, 0.4799], ["Ga", 0.2568, 0.2047, 0.8786], ["O", 0.5077, 0.7139, 0.7841], ["Si", 0.6166, 0.0588, 0.6329], ["O", 0.31, 0.3744, 0.4221], ["O", 0.573, 0.9037, 0.8712], ["O", 0.3586, 0.8184, 0.5853], ["O", 0.1138, 0.4805, 0.6663], ["O", 0.4014, 0.3697, 0.2185], ["Ga", 0.0566, 0.2401, 0.2385], ["O", 0.2795, 0.7939, 0.1688], ["Ga", 0.0496, 0.5351, 0.5316], ["O", 0.9149, 0.0039, 0.0739], ["O", 0.124, 0.6669, 0.3269], ["O", 0.2881, 0.023, 0.6849], ["Ga", 0.6388, 0.6282, 0.8238], ["Ga", 0.1825, 0.6196, 0.7019], ["Ga", 0.4397, 0.8187, 0.1376], ["O", 0.6117, 0.3025, 0.346], ["Ga", 0.7117, 0.7487, 0.2205], ["O", 0.7387, 0.6942, 0.5606], ["Si", 0.3648, 0.4467, 0.3286], ["Ga", 0.2983, 0.0488, 0.0534], ["O", 0.839, 0.0775, 0.3615], ["O", 0.8142, 0.2711, 0.4784], ["O", 0.5308, 0.6476, 0.5415], ["O", 0.4288, 0.9805, 0.1037], ["O", 0.6105, 0.5446, 0.9462], ["O", 0.5655, 0.8471, 0.241], ["O", 0.8384, 0.4437, 0.0908], ["O", 0.6544, 0.672, 0.3436], ["O", 0.9521, 0.834, 0.4129], ["O", 0.9358, 0.3222, 0.2641], ["O", 0.0187, 0.1822, 0.1075], ["O", 0.0979, 0.4327, 0.4295], ["O", 0.4755, 0.5062, 0.3655], ["O", 0.2639, 0.0481, 0.8976], ["Ga", 0.9815, 0.2102, 0.8454], ["O", 0.7156, 0.0743, 0.7312], ["Si", 0.7963, 0.1393, 0.4728], ["Si", 0.6744, 0.1987, 0.0471], ["Si", 0.6486, 0.5913, 0.5793], ["O", 0.8035, 0.8836, 0.2119], ["O", 0.6457, 0.0855, 0.9852], ["Si", 0.8997, 0.8805, 0.1145], ["Si", 0.9004, 0.138, 0.0682], ["O", 0.4891, 0.9121, 0.4378], ["O", 0.1527, 0.8853, 0.7823], ["O", 0.701, 0.5011, 0.4924], ["O", 0.1696, 0.3453, 0.2081], ["O", 0.8663, 0.8, 0.0149], ["O", 0.6782, 0.7005, 0.0879], ["O", 0.6754, 0.1001, 0.518], ["O", 0.5625, 0.2162, 0.1317], ["O", 0.8171, 0.9302, 0.8463], ["Ga", 0.5573, 0.3519, 0.2199], ["Ga", 0.4925, 0.0924, 0.1941], ["O", 0.1554, 0.6696, 0.8381], ["O", 0.5055, 0.1243, 0.6603], ["Si", 0.4778, 0.8146, 0.8741], ["O", 0.2937, 0.2565, 0.7395], ["Ga", 0.132, 0.3375, 0.7171], ["O", 0.5873, 0.0529, 0.3007], ["Ga", 0.7021, 0.445, 0.0276], ["Ga", 0.1526, 0.8685, 0.1203], ["Ga", 0.3563, 0.1484, 0.6384], ["Ga", 0.1938, 0.2874, 0.458], ["O", 0.7843, 0.1789, 0.1258], ["O", 0.3058, 0.1688, 0.4955], ["O", 0.0802, 0.681, 0.5936], ["O", 0.7589, 0.7168, 0.8352], ["O", 0.3733, 0.7377, 0.3832], ["Ga", 0.9492, 0.7545, 0.5509], ["Si", 0.0991, 0.7877, 0.8606], ["O", 0.3091, 0.2065, 0.0287], ["Ga", 0.8443, 0.9292, 0.3566], ["Ga", 0.788, 0.5992, 0.3939], ["O", 0.8475, 0.6843, 0.2775]]}, "structure_after_r2scan": {"lattice_angstrom": [[11.965, 0.431, -0.187], [0.431, 12.047, 0.189], [-0.187, 0.189, 12.062]], "sites_fractional": [["Ga", 0.9923, 0.738, 0.2977], ["Ga", 0.5616, 0.6154, 0.0889], ["O", 0.7097, 0.8902, 0.4132], ["Ga", 0.9563, 0.2086, 0.6042], ["O", 0.6552, 0.3025, 0.9774], ["O", 0.9487, 0.3185, 0.7099], ["O", 0.4653, 0.6698, 0.2039], ["Si", 0.2579, 0.9558, 0.7979], ["Si", 0.5822, 0.9159, 0.3542], ["O", 0.1214, 0.8072, 0.9896], ["Ga", 0.4294, 0.681, 0.6513], ["O", 0.3409, 0.14, 0.2417], ["Ga", 0.675, 0.003, 0.8608], ["O", 0.882, 0.0815, 0.5609], ["O", 0.8047, 0.4844, 0.3133], ["O", 0.8708, 0.1918, 0.9351], ["Ga", 0.8673, 0.0046, 0.7056], ["Si", 0.3715, 0.8391, 0.4614], ["O", 0.3369, 0.5756, 0.6733], ["Si", 0.8914, 0.446, 0.2126], ["O", 0.2788, 0.5295, 0.263], ["O", 0.9768, 0.099, 0.7413], ["O", 0.1395, 0.1808, 0.3515], ["O", 0.0983, 0.2566, 0.5737], ["O", 0.9741, 0.7714, 0.8285], ["Si", 0.8528, 0.7968, 0.8806], ["O", 0.5931, 0.4623, 0.1442], ["O", 0.6137, 0.9373, 0.6218], ["Ga", 0.718, 0.8425, 0.5698], ["O", 0.011, 0.8418, 0.18], ["O", 0.4761, 0.7575, 0.002], ["Ga", 0.274, 0.6843, 0.2739], ["Ga", 0.7459, 0.3799, 0.4083], ["O", 0.1747, 0.0131, 0.1336], ["O", 0.9913, 0.5306, 0.2057], ["Ga", 0.51, 0.6379, 0.367], ["O", 0.2917, 0.9371, 0.4002], ["O", 0.6616, 0.5391, 0.7129], ["Ga", 0.1242, 0.4944, 0.2778], ["Ga", 0.2938, 0.2746, 0.1653], ["O", 0.1058, 0.2792, 0.8587], ["O", 0.3552, 0.8652, 0.8444], ["O", 0.8664, 0.8655, 0.6188], ["Ga", 0.2728, 0.0863, 0.3729], ["O", 0.9283, 0.6256, 0.4903], ["Ga", 0.2452, 0.2079, 0.8771], ["O", 0.5127, 0.7151, 0.7875], ["Si", 0.6145, 0.0718, 0.629], ["O", 0.3084, 0.3704, 0.4207], ["O", 0.5706, 0.9047, 0.8669], ["O", 0.3598, 0.8097, 0.5898], ["O", 0.119, 0.4817, 0.6633], ["O", 0.4067, 0.3546, 0.2257], ["Ga", 0.0563, 0.2457, 0.2316], ["O", 0.2828, 0.7982, 0.1728], ["Ga", 0.0618, 0.5429, 0.5267], ["O", 0.9185, 0.0073, 0.054], ["O", 0.1267, 0.6629, 0.3158], ["O", 0.2795, 0.0229, 0.6876], ["Ga", 0.6497, 0.6268, 0.8309], ["Ga", 0.1952, 0.6112, 0.7014], ["Ga", 0.4403, 0.8192, 0.1401], ["O", 0.6481, 0.2962, 0.3445], ["Ga", 0.7107, 0.7532, 0.2223], ["O", 0.7321, 0.694, 0.5686], ["Si", 0.3691, 0.4373, 0.3296], ["Ga", 0.2884, 0.0523, 0.0552], ["O", 0.8203, 0.0853, 0.3541], ["O", 0.8321, 0.2674, 0.4868], ["O", 0.5315, 0.6274, 0.5439], ["O", 0.4248, 0.9793, 0.1039], ["O", 0.6117, 0.5473, 0.9517], ["O", 0.5767, 0.8581, 0.2328], ["O", 0.8317, 0.4376, 0.0928], ["O", 0.6536, 0.6735, 0.349], ["O", 0.9636, 0.8479, 0.4089], ["O", 0.9362, 0.3284, 0.2721], ["O", 0.0131, 0.1853, 0.1065], ["O", 0.0989, 0.441, 0.4223], ["O", 0.4812, 0.4916, 0.3653], ["O", 0.2523, 0.0509, 0.899], ["Ga", 0.9657, 0.2213, 0.8328], ["O", 0.7116, 0.0828, 0.73], ["Si", 0.789, 0.1415, 0.4689], ["Si", 0.6657, 0.1881, 0.0479], ["Si", 0.6589, 0.5854, 0.5885], ["O", 0.8014, 0.8977, 0.2027], ["O", 0.645, 0.079, 0.9816], ["Si", 0.8958, 0.8895, 0.1073], ["Si", 0.8991, 0.143, 0.0591], ["O", 0.5031, 0.8582, 0.4398], ["O", 0.1448, 0.89, 0.7887], ["O", 0.721, 0.4996, 0.5031], ["O", 0.1644, 0.351, 0.2006], ["O", 0.8635, 0.804, 0.0151], ["O", 0.6887, 0.6852, 0.0987], ["O", 0.6672, 0.1246, 0.5179], ["O", 0.5623, 0.2002, 0.1412], ["O", 0.8162, 0.9271, 0.8371], ["Ga", 0.5648, 0.3391, 0.2251], ["Ga", 0.4846, 0.0834, 0.1986], ["O", 0.173, 0.6684, 0.8333], ["O", 0.4976, 0.1297, 0.6615], ["Si", 0.4806, 0.8155, 0.8763], ["O", 0.2789, 0.2554, 0.7362], ["Ga", 0.1171, 0.3343, 0.707], ["O", 0.5473, 0.0446, 0.3319], ["Ga", 0.6943, 0.4325, 0.0303], ["Ga", 0.1499, 0.8714, 0.1158], ["Ga", 0.346, 0.146, 0.6424], ["Ga", 0.1878, 0.29, 0.4549], ["O", 0.7825, 0.1715, 0.1226], ["O", 0.3015, 0.1671, 0.4965], ["O", 0.1031, 0.686, 0.5831], ["O", 0.7645, 0.7148, 0.839], ["O", 0.3646, 0.7193, 0.3932], ["Ga", 0.9679, 0.7672, 0.5477], ["Si", 0.1061, 0.7828, 0.8621], ["O", 0.3006, 0.2089, 0.0266], ["Ga", 0.8415, 0.9373, 0.348], ["Ga", 0.7939, 0.6106, 0.4055], ["O", 0.8486, 0.7028, 0.2926]]}, "run_times": ["r²SCAN and HSE06 on the channel's crystal in our DFT code (4 atoms): 11 s on 16 vCPUs (Intel Xeon).", "melt, quench and vibrations of the glass with PET-MAD, 6 runs (122 atoms): 1,129 to 1,487 s each on 4 vCPUs (Intel Xeon).", "r²SCAN relaxation of the glass in our DFT code, 6 runs (122 atoms): 143 to 1,063 s each on 16 vCPUs (AMD EPYC, Intel Xeon).", "levels of the glass in our DFT code, once with HSE06 and twice with dielectric-dependent PBE0, 6 runs (122 atoms): 358 to 1,308 s each on 16 vCPUs (AMD EPYC, Intel Xeon).", "melt and quench of the insulator on the channel with PET-MAD, 10 runs (304 atoms): 1,395 to 2,077 s each on 16 vCPUs (AMD EPYC).", "r²SCAN relaxation of the stack in our DFT code, 10 runs (394 atoms): 307 to 1,203 s each on 16 vCPUs (AMD EPYC, Intel Xeon)."]}